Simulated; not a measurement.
{"formula": "Mg2CoSn2", "space_group": "C2/c", "property": "Bader charges", "method": {"name": "r²SCAN, with Bader's analysis of the density", "program": "our DFT code", "known_error": "In our tests on over 100 crystals, our DFT code's and VASP's mean charges of an element differed by 0.01 e in the median, and by about 0.3 e at most, in perchlorates, where our DFT code's match a calculation with all the electrons."}, "notes": ["A Bader charge is not an oxidation state: in a salt it's usually smaller, and in an alloy it also counts how the atoms share the space.", "Our own script averages the atoms' charges, and gives any maximum of the density on a bond between two like atoms of a non-metal or metalloid to those atoms.", "Electrons between the atoms, as in an electride, count as an atom's unless the density has a maximum there.", "The values leave out spin–orbit coupling.", "The remaining notes are on the crystal's structure and ground state.", "r²SCAN puts the magnetic metals Cr, Fe and Co too low in energy beside many of their compounds, so one that has been made can seem unstable, most of all where that element is among its competing phases. r²SCAN puts grey tin, the reference for Sn, about 0.1 eV per atom too far below white tin, the metal (against the real difference in Mehl et al., arXiv:2010.07168). So a metal's formation energy can be about 0.1 eV too high for each Sn atom, as our fit to measured intermetallics also finds, with a wide scatter. That changes its energy above the hull only where elemental Sn is a competing phase.", "r²SCAN can give a metal moments that are too large, or that the real one lacks, and can choose the wrong order."], "values": {"mean_charges_e": {"Mg": 1.5, "Co": -1.04, "Sn": -0.98}, "mean_basin_volumes_Å3": {"Mg": 7.6, "Co": 19.9, "Sn": 36.9}}, "structure": {"cell": {"a": 6.078, "b": 6.139, "c": 11.818, "beta": 99.2}, "sites": [["Mg", "8f", 0.2119, 0.0661, 0.1026], ["Co", "4e", 0, 0.3189, 0.25], ["Sn", "8f", 0.2311, 0.4448, 0.6409]], "relaxed_in": "r²SCAN", "starting_structure": "a calculated one from the Alexandria database"}, "ground_state": {"method": "r²SCAN", "program": "our DFT code", "energy_above_hull_meV_per_atom": 149, "magnetic_order": "antiferromagnetic"}, "notes_on_the_results": {"notes": ["The remaining notes are on the crystal's structure and ground state.", "The crystal's relaxation began in space group I4_1/amd with 10 atoms in the primitive cell, and didn't keep that symmetry."]}, "run_times": {"this_property": ["Our DFT code, r²SCAN single point with Bader charges (20 atoms, 256 k-points, spin-polarised): 16 min on 16 vCPUs (Intel Xeon)."]}}